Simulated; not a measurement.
{"formula": "Mg14CdZnO16", "space_group": "Pmmm", "property": "surface energy and band edges", "of": {"face": "(0 1 0)", "terminations": ["Mg3CdO4, with Mg4O4 at 2.15 Å beneath it as cut", "Mg4O4, with Mg3ZnO4 at 2.09 Å beneath it as cut"]}, "method": {"name": "r²SCAN on a slab, with HSE06 for the band edges that are marked so", "program": "dft", "known_error": "In our tests on ten faces, ionisation energies were on average 0.4 eV off in HSE06 and 0.8 in r²SCAN, and up to 1.1 and 1.7 too low (MgO), and seven faces' affinities 0.3 and 0.4 eV off on average, and up to 0.9 and 1.2; the surface energy is untested."}, "notes": ["The band edges are the crystal's own, and leave out the face's states in the gap, which either side may hold.", "The cut breaks 19.3 Mg–O (2.12 to 2.17 Å) and 2.8 Cd–O (2.24 Å) bonds per nm², for the two new faces together.", "The slab's two sides differ, so its energy and stress are their means, and any pair of numbers is in the order of the terminations.", "The slab is bare and stoichiometric. A learned potential (PET-OMat) chose its cut and starting positions, from which r²SCAN relaxed it, with its middle held. A reconstruction may have been missed.", "The remaining notes are on the crystal's structure and ground state.", "The gap in r²SCAN is typically 20 to 30% too narrow, by our tests."], "values": {"mean_surface_energy_J_per_m2": 0.92, "ionisation_energy_eV": [3.65, 3.97], "electron_affinity_eV": [0.53, 0.85], "ionisation_energy_hse06_eV": [4.31, 4.7], "electron_affinity_hse06_eV": [0.21, 0.59], "empty_surface_states_below_conduction_bottom_eV": 1.24, "mean_tensile_surface_stress_averaged_over_directions_N_per_m": 3.7, "outer_atoms_move_out_from_slab_middle_A": [{"Mg": -0.1, "Cd": 0.28, "O": -0.02}, {"O": {"least": -0.03, "greatest": 0.15}, "Mg": -0.04}]}, "structure": {"cell": {"a": 4.261, "b": 8.492, "c": 8.517}, "sites": [["Mg", "1a", 0, 0, 0], ["Mg", "1e", 0, 0.5, 0], ["Mg", "2o", 0.5, 0.2507, 0], ["Mg", "2p", 0.5, 0.2558, 0.5], ["Mg", "2s", 0.5, 0, 0.2448], ["Mg", "2t", 0.5, 0.5, 0.2494], ["Mg", "4u", 0, 0.2529, 0.2471], ["Cd", "1c", 0, 0, 0.5], ["Zn", "1g", 0, 0.5, 0.5], ["O", "1b", 0.5, 0, 0], ["O", "1d", 0.5, 0, 0.5], ["O", "1f", 0.5, 0.5, 0], ["O", "1h", 0.5, 0.5, 0.5], ["O", "2m", 0, 0.2517, 0], ["O", "2n", 0, 0.264, 0.5], ["O", "2q", 0, 0, 0.2352], ["O", "2r", 0, 0.5, 0.2429], ["O", "4v", 0.5, 0.2497, 0.251]], "relaxed_in": "r²SCAN", "starting_structure": "a calculated one from the Alexandria database", "slab": {"atoms": 96, "thickness_A": 25.5, "surface_cell": {"a": 4.26, "b": 8.52, "gamma": 90.0}}}, "ground_state": {"method": "r²SCAN", "program": "dft", "energy_above_hull_meV_per_atom": 37, "magnetic_order": "none"}, "run_times": {"this_property": ["The learned potential PET-OMat, first guess at the structure, which DFT may not use (32 atoms): 11 s on 4 vCPUs (Intel Xeon).", "The learned potential PET-OMat, screening and relaxations of candidate slabs, 4 runs: from 30 s (at most 128 atoms, 1 face) to 3.0 min (at most 128 atoms, 12 faces) on 16 vCPUs, summing to 5.8 min.", "r²SCAN single point, 10 runs (cell with vacuum): from 12 s (64 atoms, 15 k-points) to 98 s (160 atoms, 9 k-points) on 16 vCPUs, summing to 7.6 min.", "r²SCAN single point, 5 runs: from 12 s (32 atoms, 45 k-points) to 43 s (64 atoms, 6 k-points, cell with vacuum) on 4 vCPUs (Intel Xeon), summing to 2.1 min.", "r²SCAN relaxation in a fixed cell, 6 runs (cell with vacuum): from 21 s to 47 s (both of those: 64 atoms, 8 k-points, 6 steps) on 16 vCPUs, summing to 3.2 min.", "r²SCAN single point with band energies, 3 runs (cell with vacuum): from 81 s to 1.8 min (both of those: 96 atoms, 15 k-points, bands at 26 k-points) on 16 vCPUs, summing to 4.7 min.", "r²SCAN single point with band energies (32 atoms, 45 k-points, bands at 1 k-point): 17 s on 4 vCPUs (Intel Xeon).", "HSE06 single point with band energies (32 atoms, 45 k-points, bands at 1 k-point): 46 s on 16 vCPUs (Intel Xeon).", "HSE06 single point, 3 runs (cell with vacuum): from 73 s to 3.1 min (both of those: 64 atoms, 6 k-points) on 16 vCPUs (Intel Xeon), summing to 6.3 min.", "Together these used 7.7 vCPU-hours.", "These runs were for 3 cuts of its faces together."]}}